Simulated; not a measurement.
{"what": "Modifying a surface, as before an etch: added HBr, on bare monoclinic WO₃(001)", "coverage": "6 HBr molecules in the cell, which is 5.5 per nm², or 3 for each (1×1) cell of the unreconstructed face", "series": "The coverage changes, through 1, 2, 3, 4 and 6 in the cell.", "method": "Plane-wave PAW DFT in our DFT code, with a smooth cutoff centred on 570 eV, a Γ-centred 2×2 mesh, a dipole correction, and Gaussian smearing of 0.02 eV, extrapolated to zero. Slabs and gases were relaxed in r²SCAN+rVV10. RPBE, rev-vdW-DF2 and HSE06 are single points on the r²SCAN+rVV10 structures and lattice, and of those only rev-vdW-DF2 has dispersion. The cell keeps the untreated lattice, so a modified layer can be strained. Energies have no zero-point, thermal or spin–orbit terms, and none is a barrier. Each slab's energy had a search for lower electronic states, spin-polarised ones included (a lighter one in HSE06). Each gas is the lowest of a few shapes, in each functional's own lowest spin, which needn't be the measured ground state.", "starting_surface": "W₃₂O₉₆, over 108.5 Å². The slab was cut from the bulk crystal, with 4 layers of octahedra, of which the lowest 2 are held. Half of the outer W keep their upright O. Its back is bare and relaxed. The crystal's relaxed lattice is up to 2.5% from the measured one (Acta Cryst. B 25, 1420), and the slab's W planes lie 3 to 4% further apart than in that relaxed crystal.", "search": "Basin hopping with short anneals, on the learned potentials PET-MAD-XS and PET-MAD-S (1.6), which have no spin, tried 11,560 structures, with the added atoms on the surface, in its bonds and beneath it. The lowest structures with other added elements were also tried here, first on a learned potential. The structure shown was missed by this coverage's own search, and made from the lowest with another element in the added one's place. The surface's own atoms could move, but none was added or lost. A structure didn't count if a molecule had come off (but for a hydride that hydrogen bonds hold), if two like added atoms had bonded, if one lay among the held atoms, or if it stood over 6 Å above the starting top. DFT calculated 18 of them and relaxed 9, with PET-MAD-S choosing the optimiser's steps. The lowest in this cell needn't be the real surface's form, nor one that it can reach.", "known_errors": "This surface's values haven't been checked against measurements. On elemental metals, r²SCAN+rVV10 overbound 14 measured adatoms by a mean 12% of their bonds (0.41 eV), and RPBE erred by 5%. Against nine measured enthalpies of reactions among main-group gases, the bare electronic energies were off by a mean 2% (0.16 eV) in r²SCAN+rVV10, 8% in RPBE, 5% in rev-vdW-DF2 and 2% in HSE06. Against four of tungsten's fluorides, which also lack spin–orbit coupling, r²SCAN+rVV10 overbound by a mean 7% (0.9 eV). Removal energies haven't been checked against measurements, and aren't etch rates. They can jump by several eV between coverages, with how well the hole heals. Of about 1,600 whose remaining atoms another calculation also reached, a fifth were over 10% lower with the rest in its lowest known form. RPBE's removal energies can be far below the others'. In one test each on Si, TiN and HfO₂, relaxing the slabs in RPBE at its own volume raised them by 1, 5 and 19% (up to 0.65 eV), which closed under a fifth of that difference. A second search, twice as hard and from another seed, ended over 0.05 eV a cell above or below the first in 3 of 78 plain overlayers, and in 33 of 76 rebuilt layers. Those 33 differed by a median 3% of the mean reaction energy (0.04 eV), and four by over 10%. On the same structures and one k-point, VASP differed from our DFT code by a mean 0.7% in both 173 reaction energies (0.01 eV) and 100 removal energies (0.03 eV).", "lowest_structure_in_r²SCAN+rVV10": "The added atoms lie on the surface, and break none of its back bonds. Still whole: 0 of the 6 HBr. Formed, and still on the surface: 2 H₃O⁺.", "reaction_energies_eV (negative is downhill)": [{"reaction": "HBr(g) → HBr(surface, split or whole)", "mean_from_the_starting_surface": {"r²SCAN+rVV10": -0.9, "RPBE": -0.04, "rev-vdW-DF2": -0.77, "HSE06": -0.48}, "methods_on_its_sign": "they agree", "mean_from_4_to_6_in_the_cell": {"r²SCAN+rVV10": -0.71, "RPBE": -0.27, "rev-vdW-DF2": -0.69, "HSE06": -0.49}}], "taking_off_an_atom": {"about": "The energy to take one atom of the surface into the gas, alone or with ligands from within 5 Å. PET-MAD-S ranked up to 12 unlike atoms that have enough within that reach, mostly with only their own and the nearest others, and DFT relaxed what the easiest of those left behind. That had no further search, so each value is an upper bound on its reaction's energy in this cell. A lone atom was taken from a modified site. Bonds and moves are net changes, since a like atom can drop into the hole. Only these products were tried.", "from_this_surface": [{"leaves_as": "WO₂Br₂(g)", "its_unpaired_electrons_in_r²SCAN+rVV10": 0, "energy_eV": {"r²SCAN+rVV10": 4.52, "RPBE": 1.05, "rev-vdW-DF2": 3.97, "HSE06": 2.84}, "methods_on_the_sign": "they agree", "bonds_cut": {"W–O": 5, "W–Br": 1}, "its_ligands": "It had 3 of its 4 ligands, and took 1 from other atoms.", "atoms_tried": 4, "largest_move_of_the_rest_Å": 1.58, "with_the_rest_in_its_lowest_known_form": {"about": "Another calculation reached a lower structure of the remaining atoms, by taking WO₂Br₂ off the surface with added HBr (6 in the cell), in another structure of that surface. Getting there from this one may take several hops, which weren't calculated.", "energy_eV": {"r²SCAN+rVV10": 4.25, "RPBE": 0.81, "rev-vdW-DF2": 3.7, "HSE06": 2.65}}}, {"leaves_as": "H₂O(g)", "its_unpaired_electrons_in_r²SCAN+rVV10": 0, "energy_eV": {"r²SCAN+rVV10": 1.12, "RPBE": 0.68, "rev-vdW-DF2": 1.02, "HSE06": 0.93}, "methods_on_the_sign": "they agree", "bonds_cut": {"O–H": 1}, "net_bonds_gained_by_the_rest": {"O–H": 1}, "its_ligands": "It had 2 of its 2 ligands already.", "atoms_tried": 6, "largest_move_of_the_rest_Å": 0.84}]}, "the_modified_layer": {"about": "All in r²SCAN+rVV10, as means over each group. For the surface's own atoms, two numbers are the values before and after the modification. Bonds are judged by distance. A back bond joins two of the starting surface's atoms, other than H and terminal groups, and counts as broken once it's 25% longer or another atom has gone into it. ICOHP (more negative for a stronger covalent bond, and not a bond energy) and the bond order ICOBI come from our DFT code's own, still provisional projection, and compare only between bonds of the same elements. Bader's charges are left out where their basins are in doubt. Löwdin's depend on the projection, and show only trends.", "added_atoms": [{"atoms": "6 Br, bonded to 1 W", "height_over_those_Å": 2.58, "Bader_charge_e": -0.48, "Löwdin_charge_e": -0.29, "Br–W": {"length_Å": 2.596, "range_Å": [2.39, 2.7], "ICOHP_eV": -3.49, "ICOBI": 0.66}}, {"atoms": "6 H, bonded to 1 O", "height_over_those_Å": -0.38, "Bader_charge_e": 0.64, "Löwdin_charge_e": 0.39, "H–O": {"length_Å": 1.019, "ICOHP_eV": -8.03, "ICOBI": 0.64}}], "lowest_and_highest_added_atom_over_the_starting_top_Å": [0.3, 1.01], "mean_distance_to_the_nearest_like_added_atom_Å": {"H": 1.63, "Br": 3.58}, "the_surface's_atoms": [{"atoms": "2 O, bonded to 3 H of the added atoms", "rise_Å": 1.33, "Bader_charge_e": [-0.79, -1.2], "change_of_Löwdin_charge_e": -0.12}, {"atoms": "6 W, bonded to 1 Br of the added atoms", "rise_Å": -0.07, "Bader_charge_e": [3.12, 3.06], "change_of_Löwdin_charge_e": -0.13, "back_bonds_an_atom": {"before": 5.0, "kept": 5.0}, "kept_back_bonds": {"to": "O", "length_Å": [1.903, 1.891], "ICOHP_eV": [-7.01, -7.1], "ICOBI": [0.899, 0.908]}}], "broken_back_bonds_in_the_cell": 0, "held_by_hydrogen_bonds_alone": {"H₃O⁺": 2}}, "levels_eV": {"about": "The edges are the highest filled and lowest empty levels on the mesh, from the vacuum over the top face. The whole slab's are often states of its untreated back, so the upper half's take only levels with a third or more of their weight above about the starting slab's middle, and can jump by 1 eV or more as a level crosses that share. They are a thin slab's, which may be surface states, and aren't the bulk's ionisation energy or electron affinity.", "edges": {"r²SCAN+rVV10": {"before": {"whole_slab": [-8.25, -6.91], "upper_half": [-8.25, -6.83]}, "after": {"whole_slab": [-7.1, -6.73], "upper_half": [-7.1, -6.06]}}, "HSE06": {"before": {"whole_slab": [-9.0, -6.79], "upper_half": [-9.0, -6.71]}, "after": {"whole_slab": [-7.54, -6.64], "upper_half": [-7.54, -5.94]}}}, "rise_of_the_vacuum_level_over_the_held_atoms'_potential": {"r²SCAN+rVV10": -0.19, "RPBE": -0.22, "rev-vdW-DF2": -0.31, "HSE06": -0.17}}, "other_structures": {"others_that_r²SCAN+rVV10_relaxed_to_within_0.01_to_0.2_eV_a_cell": 4, "some_with_other_sites_or_bonds (which needn't be the next lowest)": [{"r²SCAN+rVV10_energy_above_this_one_eV_a_cell": 1.77, "added_atoms": "5 H bonded to 1 O; 4 Br bonded to 1 W; 1 Br bonded to 1 H; 1 Br bonded to 2 W, with at least one of those over 0.6 Å above it; 1 H bonded to 1 Br. Broken bonds of the surface's own: 1."}]}, "structure": {"about": "Relaxed in r²SCAN+rVV10, in Cartesian Å, and without its 100 deepest atoms.", "cell": [[10.416, 0.0, 0.0], [-0.042, 10.416, 0.0], [0.0, 0.0, 35.0]], "added": ["H 7.79 5.66 18.86", "H 2.60 0.45 18.86", "H 6.14 5.67 18.85", "H 0.95 0.46 18.85", "H 1.72 9.49 18.66", "H 6.95 4.28 18.66", "Br 1.63 3.55 18.26", "Br 6.82 8.76 18.26", "Br 9.68 6.29 18.18", "Br 4.49 1.08 18.18", "Br 9.46 1.11 18.15", "Br 4.24 6.32 18.15"], "others": ["O 6.96 5.18 19.17", "O 1.73 10.39 19.17", "O 1.72 8.40 17.67", "O 6.95 3.19 17.67", "W 1.73 8.54 15.95", "W 6.96 3.33 15.95", "O 7.93 5.06 15.94", "O 2.70 10.27 15.94", "W 1.68 3.71 15.88", "W 6.86 8.92 15.88", "O 0.15 9.77 15.85", "O 5.38 4.56 15.85", "O 2.74 5.15 15.81", "O 7.93 10.36 15.81", "O 3.23 2.54 15.77", "O 8.42 7.75 15.77", "O 0.12 4.60 15.65", "O 5.31 9.81 15.65", "O 0.71 2.01 15.57", "O 5.90 7.22 15.57", "O 3.27 7.67 15.52", "O 8.50 2.46 15.52", "W 9.31 6.18 15.50", "W 4.12 0.97 15.50", "O 0.59 7.17 15.49", "O 5.82 1.96 15.49", "W 4.48 6.08 15.47", "W 9.71 0.88 15.47"]}, "run_times": ["r²SCAN+rVV10 relaxation of the starting surface in our DFT code, with other functionals' single points (128 atoms): 674 s on 16 vCPUs (AMD EPYC).", "r²SCAN+rVV10 relaxations of a gas in our DFT code, with other functionals' single points, 3 runs (2 to 5 atoms): 236 to 800 s each on 8 vCPUs (AMD EPYC, AMD EPYC 9755).", "relaxations with the treatment undone, on the learned potential PET-MAD-S (1.6): 33 s on 16 vCPUs (Intel Xeon 6975P-C).", "HSE06 single points in our DFT code, from r²SCAN+rVV10's states, 2 runs (128 to 140 atoms): 51 to 136 s each on one H100.", "basin hopping on the learned potentials PET-MAD-XS and PET-MAD-S (1.6), 2 runs (140 atoms): 3,735 to 3,766 s each on 16 vCPUs (AMD EPYC).", "r²SCAN+rVV10 relaxations of a coverage's candidates in our DFT code, with other functionals' single points, 2 runs (140 atoms): 3,603 to 12,209 s each on 16 vCPUs (Intel Xeon, Intel Xeon 6975P-C).", "relaxations with a learned potential, and not DFT (140 atoms): 2 s on one shared H100.", "r²SCAN+rVV10 relaxations of the surfaces that products leave behind, in our DFT code, with other functionals' single points (137 atoms): 6,705 s on 16 vCPUs (AMD EPYC 9755)."]}